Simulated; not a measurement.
{"formula": "MgTiNiZn", "space_group": "F-43m", "property": "plasma frequency and Fermi velocity", "method": {"name": "r²SCAN", "program": "The DFT code and BoltzTraP2 26.3.1", "known_error": "In our tests on 28 metals, its plasma frequencies missed the measured ones by 13% in the median and were mostly too high, most of all in the magnets Fe and FeSn, at 1.7 and 2.6 times the measured."}, "notes": ["BoltzTraP2 interpolated the bands from 120 irreducible k-points. The sums over the Fermi surface are at 300 K, without spin–orbit coupling. The plasma frequency is Drude's, unscreened. All electrons are taken to have one mean free path λ, which isn't calculated. Correlations that make electrons heavier are left out."], "values": {"plasma_frequency_eV": 3.3, "rms_fermi_velocity_1e5_m_per_s": 3.18, "resistivity_times_mean_free_path_1e-16_ohm_m2": 16.0}, "structure": {"cell": {"a": 6.131}, "sites": [["Mg", "4a", 0, 0, 0], ["Ti", "4b", 0.5, 0.5, 0.5], ["Ni", "4c", 0.25, 0.25, 0.25], ["Zn", "4d", 0.75, 0.75, 0.75]], "relaxed_in": "r²SCAN", "starting_structure": "a calculated one from the Open Quantum Materials Database"}, "ground_state": {"method": "r²SCAN", "program": "dft", "energy_above_hull_meV_per_atom": 81, "magnetic_order": "none"}, "notes_on_the_results": {"notes": ["On their own k-mesh, these sums have 0.59 states per eV and atom at the Fermi level."]}, "run_times": {"this_property": ["r²SCAN single point with band energies, 3 runs (4 atoms, 9×9×9 k-mesh): from 7 s (bands at 120 k-points) to 14 s (bands at 320 k-points) on 4 vCPUs, summing to 32 s.", "BoltzTraP2, band interpolation and Boltzmann transport, 2 runs (4 atoms, 3 bands): 4 s (56 irreducible k-points) and 4 s (120 irreducible k-points) on 4 vCPUs (AMD EPYC).", "Together these used 2.7 vCPU-minutes."]}}